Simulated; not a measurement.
{"formula": "Ba4As2Se", "space_group": "Fd-3m", "property": "orbital make-up of the electronic states", "method": {"name": "r²SCAN+rVV10, with Löwdin's projections of the states", "program": "our DFT code", "known_error": "In our tests on 61 crystals, our DFT code and VASP agreed within 0.05 eV on a centre and 1 point on a share nine times in ten, but another choice of orbitals often changes a share by 10 to 60% of itself, and typically moves a centre by 0.1 eV, or by 0.3 for an early metal's d and 0.7 for a metal's p."}, "notes": ["Our DFT code projects the states on free atoms' orbitals, made orthogonal by Löwdin's method, and our own script averages over energy, so counts and shares are approximate.", "A shell's centre is the mean energy of the middle 80% of its filled states, over all its element's atoms, and its marks are the means around their 10% and 90% points. Its count includes its share of the bonds, so a formally empty shell has one too.", "Energies are from the valence-band top, and states are counted down to −17 eV. A shell may have gaps between its marks, so its centre is a mean and needn't be a level. Weight in a distant band can pull a mark far out, and the centre too.", "The shares of the highest filled and the lowest empty state are means over any states that are degenerate with them. Those within 0.3 eV can differ, since a flatter band nearby can outweigh that state.", "The empty d shell of Ba is projected on for the shares, and not for the counts.", "The d shell of Ba is wide enough to take in part of the neighbours' states, so its weight in the filled states can be too high.", "These states are calculated without spin–orbit coupling, which would split Ba 5p and Se 4p.", "The remaining notes are on the crystal's structure and ground state.", "The gap in r²SCAN+rVV10 is typically 20 to 30% too narrow, by our tests."], "caution": "Some of these results are doubtful; see the notes after them.", "values": {"filled_shells": {"Ba 5p": {"electrons_per_atom": 6.0, "centre_eV": -12.77, "lower_mark_eV": -13.1, "upper_mark_eV": -12.4}, "As 4s": {"electrons_per_atom": 1.8, "centre_eV": -8.28, "lower_mark_eV": -9.6, "upper_mark_eV": -8.2}, "As 4p": {"electrons_per_atom": 5.0, "centre_eV": -0.33, "lower_mark_eV": -1.1, "upper_mark_eV": -0.1}, "Se 4p": {"electrons_per_atom": 5.5, "centre_eV": -1.57, "lower_mark_eV": -1.7, "upper_mark_eV": -1.0}}, "shares_within_0.3_eV_of_the_valence_band_top_percent": {"As 4p": 69, "Ba 5d": 23, "Se 4p": 3, "the rest": 5}, "shares_within_0.3_eV_of_the_conduction_band_bottom_percent": {"Ba 5d": 36, "As 4s": 11, "As 4p": 3, "the rest": 50}, "shares_of_the_highest_filled_state_percent": {"As 4p": 66, "Ba 5d": 20, "Se 4p": 10, "the rest": 3}, "shares_of_the_lowest_empty_state_percent": {"Ba 5d": 23, "As 4s": 15, "the rest": 62}}, "structure": {"origin_choice": 2, "cell": {"a": 13.628}, "sites": [["Ba", "32e", 0.2384, 0.2384, 0.2384], ["As", "16c", 0, 0, 0], ["Se", "8b", 0.375, 0.375, 0.375]], "relaxed_in": "r²SCAN+rVV10", "starting_structure": "a calculated one from the Alexandria database"}, "ground_state": {"method": "r²SCAN+rVV10", "program": "our DFT code", "energy_above_hull_meV_per_atom": 126, "magnetic_order": "none"}, "notes_on_the_results": {"notes": ["The highest energy at which Ba 5p holds most of the states is −12.57 eV, and the next band begins 1.30 eV above that.", "The rest of the states lies in shells that aren't named, such as most elements' outer s, or in no orbital, as between the atoms. At the conduction-band bottom it is so large that the named shells are a poor description. Most metals' empty p shells aren't projected on, so their neighbours' counts and shares take in part of that weight."]}, "run_times": {"this_property": ["Our DFT code, r²SCAN+rVV10 single point with density of states, 2 runs (14 atoms, 4×4×4 k-mesh, 7×7×7 k-mesh for the density of states): 27 to 29 s each on 16 vCPUs (AMD EPYC).", "Of these, the runs added for the analysis of the shells (methods run: r²SCAN+rVV10) used 7.7 vCPU-minutes.", "Of these, the runs added for the analysis of the band edges (methods run: r²SCAN+rVV10) used 7.2 vCPU-minutes.", "A calculation may also rest on runs that weren't added for it."]}}